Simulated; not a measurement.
{"formula": "Ag9Al2Sn", "space_group": "P4/mmm", "property": "Mössbauer parameters", "of": {"nucleus": "119Sn"}, "method": {"name": "r²SCAN", "program": "dft", "known_error": "In our tests its isomer shifts missed 27 measured ones by 0.12 mm/s on average, and its splittings were typically a quarter off, and too large for tin(II)."}, "notes": ["The parameters are for atoms at rest. Velocities are for the γ ray of 23.87 keV. The splitting has the sign of eQVzz, for the excited level's tabulated quadrupole moment Q of −132 mb (Stone, IAEA, INDC(NDS)-0833, 2021).", "The isomer shift is against CaSnO₃ or SnO₂, from the density at the nucleus by a straight line that is fitted to the measured shifts of 27 sites. How well it ranks similar crystals hasn't been tested.", "Spin–orbit coupling is left out, which can move the gradients at and beside Sn. In our tests it moved some heavy elements' by next to nothing, and Bi's in Bi₂Se₃ by over half.", "The remaining notes are on the crystal's structure and ground state.", "r²SCAN puts grey tin, the reference for Sn, about 0.1 eV per atom too far below white tin, the metal (against the real difference in Mehl et al., arXiv:2010.07168). So a metal's formation energy can be about 0.1 eV too high for each Sn atom, as our fit to measured intermetallics also finds, with a wide scatter. That changes its energy above the hull only where elemental Sn is a competing phase."], "values": {"sites": {"Sn": {"isomer_shift_mm_per_s": 2.09, "quadrupole_splitting_mm_per_s": -0.17, "Vzz_1e21_V_per_m2": 2.08, "asymmetry": 0, "Vzz_axis": "along c"}}}, "structure": {"cell": {"a": 4.1, "c": 12.417}, "sites": [["Ag", "1a", 0, 0, 0], ["Ag", "2e", 0, 0.5, 0.5], ["Ag", "2g", 0, 0, 0.3387], ["Ag", "4i", 0, 0.5, 0.1782], ["Al", "2h", 0.5, 0.5, 0.3379], ["Sn", "1c", 0.5, 0.5, 0]], "relaxed_in": "r²SCAN", "starting_structure": "a calculated one from the Alexandria database"}, "ground_state": {"method": "r²SCAN", "program": "dft", "energy_above_hull_meV_per_atom": 58, "magnetic_order": "none"}, "notes_on_the_results": {"notes": ["At Sn, a coarser mesh of k-points changes the quadrupole splitting by 0.01 mm/s.", "By Löwdin's projections, Sn's valence shell holds 1.66 s and 3.22 p electrons, of which the p orbital along the axis of Vzz holds 1.08 electrons, and the two across it 1.07 each on average. These counts move charge from anions to cations, so they compare only between sites with like neighbours, and to about 0.03 electron. In our tests an imbalance of under 0.2 electron followed the gradient poorly. In a few test crystals an s electron was worth about +3.6 mm/s of shift, and a p electron −0.4."]}, "run_times": {"this_property": ["r²SCAN single point with electric field gradients (12 atoms, 968 k-points): 11 s on 16 vCPUs (AMD EPYC).", "r²SCAN single point with electric field gradients (12 atoms, 432 k-points): 38 s on 4 vCPUs (Intel Xeon).", "r²SCAN single point (12 atoms, 432 k-points): 67 s on 4 vCPUs (Intel Xeon).", "Together these used 9.9 vCPU-minutes."]}}